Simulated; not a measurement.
{"formula": "CuTaO3", "space_group": "Pnma", "property": "band gap", "method": {"name": "HSE06, without phonons or spin–orbit coupling, but for the values that name the coupling", "program": "dft", "known_error": "In our tests on 25 oxides of early transition metals to which it gave 2 to 4 eV, HSE06 missed the measured gap, mostly an edge of absorption, by 0.4 eV on average, and was usually too wide."}, "notes": ["The change that spin–orbit coupling makes to the gap is from HSE06 made self-consistent with it.", "Coordinates of k are in the reciprocal axes of the conventional cell.", "The remaining notes are on the crystal's structure and ground state.", "r²SCAN binds monovalent Cu in oxides too weakly against divalent Cu and the metal, by about 0.1 eV for each Cu atom in our test against measurement. So it makes Cu₂O unstable against CuO and Cu, though the real one is stable."], "caution": "The crystal's structure or ground state is in some doubt; see the notes after the results.", "structure": {"cell": {"a": 5.602, "b": 7.701, "c": 5.2}, "sites": [["Cu", "4c", 0.07, 0.25, 0.4795], ["Ta", "4a", 0, 0, 0], ["O", "4c", 0.0209, 0.25, 0.1073], ["O", "8d", 0.2028, 0.0545, 0.6965]], "relaxed_in": "r²SCAN", "starting_structure": "a calculated one from the Open Quantum Materials Database"}, "values": {"band_gap_eV": 2.15, "gap_type": "indirect", "valence_top_at": "zone-boundary point k = (0.5, 0, 0)", "conduction_bottom_at": "zone-boundary point k = (0.5, 0, 0.5)", "least_direct_gap_eV": 2.22, "least_direct_gap_at": "Γ", "band_gap_with_spin_orbit_eV": 2.03, "least_direct_gap_with_spin_orbit_eV": 2.09}, "measured": ["Measured on CuTaO3 (R-3c): band gap 2.23 eV (powder, diffuse reflectance)."], "ground_state": {"method": "r²SCAN", "program": "dft", "energy_above_hull_meV_per_atom": 102, "band_gap_eV": 0.97, "band_gap_with_spin_orbit_eV": 0.86, "magnetic_order": "none"}, "notes_on_the_results": {"notes": ["The remaining notes are on the crystal's structure and ground state.", "Another structure of this formula, one from the Materials Project in space group C2/m, lies 60 meV per atom below the crystal."]}, "run_times": {"this_property": ["HSE06 single point with band energies, 2 runs (20 atoms): 25 s (24 k-points, bands at 3 k-points) and 51 s (90 k-points, bands at 10 k-points) on 16 vCPUs (AMD EPYC).", "HSE06+SOC single point with band energies (20 atoms, 24 k-points, bands at 3 k-points): 1.8 min on 32 vCPUs (AMD EPYC).", "Together these used 78 vCPU-minutes."]}}